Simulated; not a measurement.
{"formula": "Pb7Bi4Se13", "space_group": "C2/m", "property": "a U for most anions' p and metals' d shells, and the gap", "method": {"name": "ACBN0, starting from the crystal as relaxed in r²SCAN+rVV10", "program": "Octopus 16.4; Quantum ESPRESSO 7.5", "run_in": "PBEsol+U by ACBN0", "as_run": ["Octopus calculated a U, less its J, for each shell below, from its own orbitals and occupations by ACBN0, self-consistently in PBEsol, without spin or spin–orbit coupling and with no atom moved."], "by_quantity": ["band gap: PBEsol with ACBN0's U's"], "in_general": "ACBN0 gives most anions' p shells and most metals' filled or filling d shells a U, from their Hartree–Fock energy, self-consistently in PBEsol without spin–orbit coupling. Its orbitals aren't orthogonalised, which can change gaps by 1 eV. A magnet starts from its ground state's order, and its orbitals' states aren't searched. On 67 crystals, four magnetic, our tests missed measured gaps by 0.5 eV on average, and by up to 2.4. Octopus calculates the U's and the bands, and Quantum ESPRESSO checks the gap with the same U's. Our own scripts read the gaps from them.", "caveats": ["The real crystal has Pb and Bi partly mixed. This is an ordered model of it."]}, "notes": ["Octopus calculated a U, less its J, for each shell below, from its own orbitals and occupations by ACBN0, self-consistently in PBEsol, without spin or spin–orbit coupling and with no atom moved.", "The band edges were sought on the k-mesh, and at the ground state's own edges and nearest valleys."], "values": {"band_gap_by_ACBN0_in_eV": 0.91, "mean_U_of_the_most_electronegative_anion's_p_shell_by_ACBN0_in_eV": 3.3}, "structure": {"cell": {"a": 14.072, "b": 4.229, "c": 23.654, "beta": 96.79}, "sites": [["Pb", "2a", 0, 0, 0], ["Pb", "4i", 0.1472, 0, 0.5414], ["Pb", "4i", 0.2611, 0, 0.2844], ["Pb", "4i", 0.4799, 0, 0.163], ["Bi", "4i", 0.2571, 0, 0.9138], ["Bi", "4i", 0.4407, 0, 0.6234], ["Se", "2d", 0, 0.5, 0.5], ["Se", "4i", 0.0784, 0, 0.6518], ["Se", "4i", 0.1207, 0, 0.1178], ["Se", "4i", 0.1514, 0, 0.8071], ["Se", "4i", 0.2082, 0, 0.408], ["Se", "4i", 0.3672, 0, 0.0402], ["Se", "4i", 0.3834, 0, 0.7314]], "relaxed_in": "r²SCAN+rVV10", "starting_structure": "a calculated one from the Materials Project"}, "notes_on_the_results": {"notes": ["Hubbard U: Bi1 5d 15.60, Bi2 5d 15.60, Pb1 5d 14.69, Pb2 5d 14.69, Pb3 5d 14.69, Pb4 5d 14.69, Se1 4p 3.46, Se2 4p 3.21, Se3 4p 3.32, Se4 4p 3.25, Se5 4p 3.30, Se6 4p 3.43 and Se7 4p 3.15 eV. No other shell gets one. A state counts towards a U by its share on that shell, so the U is smaller, often by half, where the shell's band mixes with another.", "Band gap: those U's give 0.91 eV (Quantum ESPRESSO, which checks it, gives 0.91 eV). It is direct. In plain PBEsol, on the same structure, the gap is 0.44 eV."]}, "run_times": {"this_calculation": ["Octopus, PBEsol ACBN0 self-consistent DFT+U ground state with a second run without U (24 atoms, 16 k-points, 26×44×142 real-space grid): 6.2 h on 32 vCPUs (Intel Xeon)."]}}